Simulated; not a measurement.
{"formula": "YZn3Ga2", "space_group": "C2/m", "property": "relaxed structure and formation energy", "method": {"name": "r²SCAN", "program": "dft", "known_error": "On alloys and other crystals with few anions or none in our tests, it missed measured formation enthalpies by 0.05 eV per atom and volumes by 1.5% on average. Its competing phases and elements may have used any of our builds. Put on one zero, their energies agreed within 0.13 meV per atom in nine of ten, but about one magnetic run in fifty ended in another state."}, "notes": ["A learned potential took the relaxation's first steps, and DFT finished it. No distortion of lower symmetry was looked for, except any that an order of spins or orbitals brings, so the crystal may be unstable against one.", "The hull is built from a list of measured and predicted phases of these elements, in the same method. Most of those were relaxed by a learned potential and then loosely by DFT, which in a few left the potential's cell as it was.", "In our tests the cohesive energies of 22 transition metals missed by 0.4 eV per atom on average, and a compound carries its elements' errors in proportion.", "The states at the Fermi level are averaged over about 0.1 eV.", "A label such as Zn1 counts that element's sites, in the structure's order.", "The formation energy is relative to hcp Y (ferromagnetic in r²SCAN, unlike the real metal; the moments lower that metal by about 40 meV per Y atom), hcp Zn and α-Ga.", "Our list of phases has no other structure of this formula, so none was compared."], "structure": {"cell": {"a": 15.124, "b": 4.12, "c": 7.527, "beta": 115.87}, "sites": [["Y", "4i", 0.1473, 0, 0.0735], ["Zn", "4i", 0.0349, 0, 0.3725], ["Zn", "4i", 0.3132, 0, 0.5413], ["Zn", "4i", 0.3926, 0, 0.2899], ["Ga", "4i", 0.1992, 0, 0.7089], ["Ga", "4i", 0.4798, 0, 0.8279]], "relaxed_in": "r²SCAN", "before_relaxation": {"source": "a calculated one from the Alexandria database", "space_group": "C2/m", "cell": {"a": 15.348, "b": 4.19, "c": 7.551, "beta": 116.31}, "sites": [["Y", "4i", 0.1441, 0, 0.0726], ["Zn", "4i", 0.0379, 0, 0.376], ["Zn", "4i", 0.3111, 0, 0.5375], ["Zn", "4i", 0.3893, 0, 0.2828], ["Ga", "4i", 0.2034, 0, 0.7194], ["Ga", "4i", 0.4797, 0, 0.8258]]}}, "values": {"formation_energy_eV_per_atom": -0.379, "energy_above_hull_meV_per_atom": 60, "cohesive_energy_eV_per_atom": 2.75, "band_gap_eV": 0.0, "states_at_fermi_level_per_eV_per_atom": 0.2, "unenhanced_sommerfeld_coefficient_mJ_per_K2_per_mol_of_atoms": 0.47, "density_g_per_cm3": 6.68, "volume_Å3_per_atom": 17.59, "magnetic_order": "none", "dimensions_of_bonding": 3, "is_polar": false, "nearest_neighbours_Å": {"Ga–Ga": 2.39, "Zn–Ga": 2.45, "Y–Ga": 3.0}, "neighbours": {"Y": "7 Ga at 3.00 to 3.17 Å and 8 Zn at 3.26 to 3.39 Å", "Zn1": "3 Ga (2 at 2.51 and 1 at 2.66 Å), 7 Zn at 2.56 to 3.08 Å and 2 Y at 3.28 and 3.36 Å [1 more Ga at 3.32 Å]", "Zn2": "4 Ga (1 at 2.50, 1 at 2.54 and 2 at 2.74 Å), 5 Zn (1 at 2.65, 2 at 2.69 and 2 at 2.94 Å) and 3 Y (1 at 3.31 and 2 at 3.39 Å)", "Zn3": "3 Ga (1 at 2.45 and 2 at 2.49 Å), 5 Zn (1 at 2.65, 2 at 2.85 and 2 at 3.08 Å) and 3 Y (2 at 3.26 and 1 at 3.34 Å)", "Ga1": "6 Zn at 2.49 to 2.74 Å and 3 Y (2 at 3.00 and 1 at 3.17 Å)", "Ga2": "1 Ga at 2.39 Å, 4 Zn (1 at 2.45, 1 at 2.50 and 2 at 2.51 Å) and 4 Y (2 at 3.12 and 2 at 3.16 Å)"}, "lowest_mixture_of_other_formulas": [{"formula": "YZn2Ga2", "space_group": "I4/mmm", "share_of_atoms": 0.741, "formation_energy_eV_per_atom": -0.524, "structure_is_by_analogy": true}, {"formula": "YZn11", "space_group": "I4_1/amd", "share_of_atoms": 0.222, "formation_energy_eV_per_atom": -0.232, "structure_is_by_analogy": true}, {"formula": "Ga", "share_of_atoms": 0.037}], "energy_above_that_mixture_meV_per_atom": 60}, "notes_on_the_results": {"notes": ["No lower state came from starting with parallel spins.", "Its electrons could fill whole bands, but these overlap the next by at least 1.27 eV."]}, "run_times": {"relaxation_and_ground_state": ["The learned potential PET-MAD, first guess at the structure, which DFT may not use (12 atoms): 17 s on 4 vCPUs (AMD EPYC).", "r²SCAN single point, 2 runs (12 atoms): 11 s (160 k-points, light settings) and 19 s (48 k-points, spin-polarised) on 4 vCPUs (AMD EPYC).", "r²SCAN single point, 3 runs (12 atoms): from 10 s (160 k-points, spin-polarised, light settings) to 14 s (450 k-points) on 16 vCPUs (AMD EPYC), summing to 34 s.", "r²SCAN relaxation, 2 runs (12 atoms): 12 s (200 k-points, 5 steps) and 20 s (450 k-points, 3 steps) on 16 vCPUs (AMD EPYC).", "r²SCAN single point with band energies (12 atoms, 240 k-points, bands at 296 k-points): 21 s on 16 vCPUs (AMD EPYC).", "Together these used 26 vCPU-minutes."]}}